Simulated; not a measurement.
{"formula": "La4RhIrAu2", "space_group": "P2/m", "property": "orbital make-up of the electronic states", "method": {"name": "r²SCAN, with Löwdin's projections of the states", "program": "our DFT code", "known_error": "In our tests on 61 crystals, our DFT code and VASP agreed within 0.05 eV on a centre and 1 point on a share nine times in ten, but another choice of orbitals often changes a share by 10 to 60% of itself, and typically moves a centre by 0.1 eV, or by 0.3 for an early metal's d and 0.7 for a metal's p."}, "notes": ["Our DFT code projects the states on free atoms' orbitals, made orthogonal by Löwdin's method, and our own script averages over energy, so counts and shares are approximate.", "A shell's centre is the mean energy of the middle 80% of its filled states, over all its element's atoms, and its marks are the means around their 10% and 90% points. Its count includes its share of the bonds, so a formally empty shell has one too.", "Energies are from the Fermi level, and states are counted down to −12 eV, or −17 for La 5d. A shell may have gaps between its marks, so its centre is a mean and needn't be a level. Weight in a distant band can pull a mark far out, and the centre too.", "Densities of states are of both spins, and are converged to about 5%, except beside narrow peaks and in dips. Those at the Fermi level are averaged over about 0.1 eV, so beside a steep edge they take in its tail.", "The rest of the states lies in shells that aren't named, such as most elements' outer s, or in no orbital, as between the atoms. Most metals' empty p shells aren't projected on, so their neighbours' counts and shares take in part of that weight.", "The d shell of La is wide enough to take in part of the neighbours' states, so its weight in the filled states and at the Fermi level can be too high.", "The f shell of La is empty in the free atom, so its count is mixed in from other states, and its weight in the filled states and at the Fermi level depends much on the projection.", "These states are calculated without spin–orbit coupling, which would split Au 5d and Ir 5d."], "structure": {"cell": {"a": 7.302, "b": 4.227, "c": 7.62, "beta": 108.76}, "sites": [["La", "2m", 0.2614, 0, 0.7814], ["La", "2n", 0.2412, 0.5, 0.219], ["Rh", "1a", 0, 0, 0], ["Ir", "1e", 0.5, 0.5, 0], ["Au", "1f", 0, 0.5, 0.5], ["Au", "1g", 0.5, 0, 0.5]], "relaxed_in": "r²SCAN", "starting_structure": "a calculated one from the Alexandria database"}, "values": {"filled_shells": {"La 5d": {"electrons_per_atom": 2.1, "centre_eV": -2.42, "lower_mark_eV": -4.8, "upper_mark_eV": -0.4}, "La 4f": {"electrons_per_atom": 0.2, "centre_eV": -2.15, "lower_mark_eV": -4.0, "upper_mark_eV": -0.4}, "Rh 4d": {"electrons_per_atom": 8.4, "centre_eV": -2.37, "lower_mark_eV": -3.0, "upper_mark_eV": -2.0}, "Ir 5d": {"electrons_per_atom": 8.1, "centre_eV": -2.54, "lower_mark_eV": -3.2, "upper_mark_eV": -2.1}, "Au 5d": {"electrons_per_atom": 9.6, "centre_eV": -4.94, "lower_mark_eV": -5.2, "upper_mark_eV": -4.5}}, "states_at_the_fermi_level_per_eV_per_atom": 0.46, "mean_states_per_eV_per_atom_in_ranges_from_the_fermi_level": {"−1.5 to 0 eV": 0.33, "−0.3 to 0 eV": 0.43, "0 to 0.3 eV": 0.54, "0 to 1.5 eV": 1.02}, "shares_at_the_fermi_level_percent": {"La 5d": 56, "La 4f": 6, "Ir 5d": 2, "Rh 4d": 2, "Au 5d": 2, "the rest": 31}, "states_at_the_fermi_level_per_eV_per_atom_of_its_element": {"La 5d": 0.52, "La 4f": 0.058, "Rh 4d": 0.079, "Ir 5d": 0.081, "Au 5d": 0.028}}, "ground_state": {"method": "r²SCAN", "program": "our DFT code", "energy_above_hull_meV_per_atom": 38, "magnetic_order": "none"}, "notes_on_the_results": {"notes": ["Within 1.5 eV of the Fermi level the density of states, per eV and atom and averaged over about 0.1 eV, is highest (1.99) at +1.15 eV. Within 1.5 eV of the Fermi level it is lowest (0.068) at −1.30 eV."]}, "run_times": {"this_property": ["Our DFT code, r²SCAN single point with density of states (8 atoms, 225 k-points, 1,440-point k-mesh for the density of states): 67 s on 16 vCPUs (AMD EPYC)."]}}